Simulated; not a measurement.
{"formula": "Tm5Ir3", "space_group": "P6_3/mcm", "property": "electric field gradients and quadrupole couplings", "method": {"name": "r²SCAN", "program": "our DFT code", "known_error": "These runs use's own PAW data, which differ from the ground state's."}, "notes": ["The gradients are for atoms at rest. Vzz is the tensor's principal value of largest size. A coupling is the size of eQVzz/h, for the isotope's tabulated quadrupole moment Q (Stone, IAEA, INDC(NDS)-0833, 2021). A site's number counts its element's sites in the structure's order.", "Spin–orbit coupling is left out, which can move the gradients at and beside Ir. In our tests it moved some heavy elements' by next to nothing, and Bi's in Bi₂Se₃ by over half.", "In our tests on five metals of lanthanides with 4f in the core, each relaxed in both codes, our DFT code's and VASP's gradients at atoms other than the lanthanide and Pt differed by up to a quarter, and small ones and their asymmetries by more.", "Any hyperfine field from the 4f moments of Tm is left out.", "The remaining notes are on the crystal's structure and ground state.", "A real form can lie above another if it is made at high pressure or temperature. DFT can also misrank two forms, as r²SCAN puts rutile above anatase, and hcp Co above bcc.", "Tm is calculated as trivalent, with its 4f electrons held in the core, so their moment and levels are left out. Its PAW file is pslibrary's, regenerated with an added f projector that was set by agreement with VASP.", "The ground state's values with spin–orbit coupling are our DFT code's without it, plus the changes that VASP finds in r²SCAN, since our DFT code can't add it with our PAW files that hold 4f electrons in the core."], "caution": "Some of these results are doubtful; see the notes after them.", "structure": {"cell": {"a": 8.172, "c": 6.076}, "sites": [["Tm", "4d", "1/3", "2/3", 0], ["Tm", "6g", 0.2634, 0, 0.25], ["Ir", "6g", 0.6123, 0, 0.25]], "relaxed_in": "r²SCAN", "starting_structure": "a calculated one from the Materials Project"}, "values": {"sites": {"Tm1": {"Vzz_1e21_V_per_m2": null}, "Tm2": {"Vzz_1e21_V_per_m2": null}, "Ir": {"Vzz_1e21_V_per_m2": -10.7, "asymmetry": 0.78, "Vzz_axis": "along c", "isotope": "191Ir", "quadrupole_coupling_size_MHz": 212, "highest_NQR_line_MHz": 116}}}, "ground_state": {"method": "r²SCAN", "program": "our DFT code", "energy_above_hull_meV_per_atom": null, "magnetic_order_without_4f_moments": "none"}, "notes_on_the_results": {"notes": ["In 10²¹ V/m², Vzz comes out as +14.7 (asymmetry 0.00) at Tm1 and +7.45 (asymmetry 0.38) at Tm2. That isn't given as a value, since the 4f electrons are frozen as a round shell, which leaves out their own gradient.", "By Löwdin's projections in our DFT code, Ir's d orbitals hold 8.17 electrons, and dxy + dx²−y² − (dxz + dyz)/2 − dz² is −0.03, with z along the axis of Vzz. These counts move charge from anions to cations, so they compare only between sites with like neighbours, and to about 0.03 electron. A positive imbalance makes Vzz more positive, but uneven p orbitals, which aren't counted, often outweigh it.", "The gradient at Ir is less sure than the known error says.", "The remaining notes are on the crystal's structure and ground state.", "The crystal lies 45 meV per atom above another structure of this formula, one from the Materials Project in space group P4/ncc.", "We don't give the energy above the hull, which is in doubt."]}, "run_times": {"this_property": ["Our DFT code, r²SCAN single point with electric field gradients (16 atoms, 704 k-points): 66 s on 4 vCPUs (Intel Xeon).", "Our DFT code, r²SCAN single point with electric field gradients on a coarser k-mesh as a check (16 atoms, 288 k-points): 2.5 min on 4 vCPUs (Intel Xeon).", "Our DFT code, r²SCAN single point (16 atoms, 288 k-points): 52 s on 4 vCPUs (AMD EPYC).", "Together these used 18 vCPU-minutes."]}}